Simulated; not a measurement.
{"formula": "BiCdO2Cl", "space_group": "P2_1/m", "property": "orbital make-up of the electronic states", "method": {"name": "r²SCAN+rVV10, with Löwdin's projections of the states", "program": "our DFT code", "known_error": "In our tests on 61 crystals, our DFT code and VASP agreed within 0.05 eV on a centre and 1 point on a share nine times in ten, but another choice of orbitals often changes a share by 10 to 60% of itself, and typically moves a centre by 0.1 eV, or by 0.3 for an early metal's d and 0.7 for a metal's p."}, "notes": ["Our DFT code projects the states on free atoms' orbitals, made orthogonal by Löwdin's method, and our own script averages over energy, so counts and shares are approximate.", "A shell's centre is the mean energy of the middle 80% of its filled states, over all its element's atoms, and its marks are the means around their 10% and 90% points. Its count includes its share of the bonds, so a formally empty shell has one too.", "What a shell has below the lowest energy that is counted, as in the 2s bands of N, O and F, is left out, so its count can be short.", "In our tests against measurement (in arXiv:1505.05245 and arXiv:2007.11150), r²SCAN put the d states of Zn and Cd 1.6 to 3.2 eV too high.", "Energies are from the valence-band top, and states are counted down to −12 eV, or −17 for Bi 6s and Cd 4d. A shell may have gaps between its marks, so its centre is a mean and needn't be a level. Weight in a distant band can pull a mark far out, and the centre too.", "The shares of the highest filled and the lowest empty state are means over any states that are degenerate with them. Those within 0.3 eV can differ, since a flatter band nearby can outweigh that state.", "These states are calculated without spin–orbit coupling, which would split Bi 6p.", "The remaining notes are on the crystal's structure and ground state.", "Without spin–orbit coupling, a wide gap in r²SCAN+rVV10 of an oxide of Bi is typically within about 10% of the measured edge of absorption."], "caution": "Some of these results are doubtful; see the notes after them.", "structure": {"cell": {"a": 6.035, "b": 4.132, "c": 7.586, "beta": 101.66}, "sites": [["Bi", "2e", 0.193, 0.25, 0.406], ["Cd", "2e", 0.1616, 0.25, 0.9083], ["O", "2e", 0.956, 0.25, 0.5921], ["O", "2e", 0.9876, 0.25, 0.1467], ["Cl", "2e", 0.5448, 0.25, 0.8171]], "relaxed_in": "r²SCAN+rVV10", "starting_structure": "a measured one from the Crystallography Open Database"}, "values": {"filled_shells": {"Bi 6s": {"electrons_per_atom": 1.7, "centre_eV": -7.9, "lower_mark_eV": -9.6, "upper_mark_eV": -0.9}, "Bi 6p": {"electrons_per_atom": 1.5, "centre_eV": -2.91, "lower_mark_eV": -4.9, "upper_mark_eV": -0.7}, "Cd 4d": {"electrons_per_atom": 9.9, "centre_eV": -6.45, "lower_mark_eV": -6.8, "upper_mark_eV": -5.2}, "O 2p": {"electrons_per_atom": 5.1, "centre_eV": -2.08, "lower_mark_eV": -5.5, "upper_mark_eV": -0.4}, "Cl 3p": {"electrons_per_atom": 5.6, "centre_eV": -2.01, "lower_mark_eV": -3.8, "upper_mark_eV": -0.8}}, "shares_within_0.3_eV_of_the_valence_band_top_percent": {"O 2p": 67, "Cl 3p": 13, "Bi 6s": 8, "Bi 6p": 6, "Cd 4d": 3, "the rest": 2}, "shares_within_0.3_eV_of_the_conduction_band_bottom_percent": {"Bi 6p": 29, "O 2p": 12, "Cl 3p": 5, "Bi 6s": 1, "the rest": 53}, "shares_of_the_highest_filled_state_percent": {"O 2p": 54, "Cl 3p": 17, "Bi 6s": 13, "Bi 6p": 12, "Cd 4d": 1, "the rest": 3}, "shares_of_the_lowest_empty_state_percent": {"Bi 6p": 26, "O 2p": 18, "Bi 6s": 2, "Cl 3p": 1, "the rest": 53}}, "ground_state": {"method": "r²SCAN+rVV10", "program": "our DFT code", "energy_above_hull_meV_per_atom": 0, "magnetic_order": "none"}, "notes_on_the_results": {"notes": ["The rest of the states lies in shells that aren't named, such as most elements' outer s, or in no orbital, as between the atoms. At the conduction-band bottom it is so large that the named shells are a poor description. Most metals' empty p shells aren't projected on, so their neighbours' counts and shares take in part of that weight."]}, "run_times": {"this_property": ["Our DFT code, r²SCAN+rVV10 single point with density of states (10 atoms, 120 k-points, 1,120-point k-mesh for the density of states): 20 s on 16 vCPUs (AMD EPYC)."]}}